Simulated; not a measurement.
{"formula": "CaRu2B2", "space_group": "C2/c", "property": "orbital make-up of the electronic states", "method": {"name": "r²SCAN, with Löwdin's projections of the states", "program": "our DFT code", "known_error": "In our tests on 61 crystals, our DFT code and VASP agreed within 0.05 eV on a centre and 1 point on a share nine times in ten, but another choice of orbitals often changes a share by 10 to 60% of itself, and typically moves a centre by 0.1 eV, or by 0.3 for an early metal's d and 0.7 for a metal's p."}, "notes": ["Our DFT code projects the states on free atoms' orbitals, made orthogonal by Löwdin's method, and our own script averages over energy, so counts and shares are approximate.", "A shell's centre is the mean energy of the middle 80% of its filled states, over all its element's atoms, and its marks are the means around their 10% and 90% points. Its count includes its share of the bonds, so a formally empty shell has one too.", "Energies are from the Fermi level, and states are counted down to −12 eV, or −17 for B 2p. A shell may have gaps between its marks, so its centre is a mean and needn't be a level. Weight in a distant band can pull a mark far out, and the centre too.", "Densities of states are of both spins, and are converged to about 5%, except beside narrow peaks and in dips. Those at the Fermi level are averaged over about 0.1 eV, so beside a steep edge they take in its tail.", "The rest of the states lies in shells that aren't named, such as most elements' outer s, or in no orbital, as between the atoms. Most metals' empty p shells aren't projected on, so their neighbours' counts and shares take in part of that weight.", "The empty d shell of Ca is projected on for the shares, and not for the counts.", "The d shell of Ca is wide enough to take in part of the neighbours' states, so its weight at the Fermi level can be too high."], "caution": "The crystal's structure or ground state is in some doubt; see the notes after the results.", "structure": {"cell": {"a": 5.873, "b": 9.815, "c": 5.697, "beta": 120.96}, "sites": [["Ca", "4e", 0, 0.1044, 0.25], ["Ru", "8f", 0.1087, 0.3598, 0.028], ["B", "4e", 0, 0.4851, 0.25], ["B", "4e", 0, 0.8172, 0.25]], "relaxed_in": "r²SCAN", "starting_structure": "a calculated one from the Alexandria database"}, "values": {"filled_shells": {"Ru 4d": {"electrons_per_atom": 7.4, "centre_eV": -2.93, "lower_mark_eV": -5.9, "upper_mark_eV": -0.8}, "B 2p": {"electrons_per_atom": 2.4, "centre_eV": -3.65, "lower_mark_eV": -5.3, "upper_mark_eV": -1.7}}, "states_at_the_fermi_level_per_eV_per_atom": 0.41, "mean_states_per_eV_per_atom_in_ranges_from_the_fermi_level": {"−1.5 to 0 eV": 0.54, "−0.3 to 0 eV": 0.41, "0 to 0.3 eV": 0.44, "0 to 1.5 eV": 0.36}, "shares_at_the_fermi_level_percent": {"Ru 4d": 73, "B 2p": 12, "Ca 3d": 7, "the rest": 8}, "states_at_the_fermi_level_per_eV_per_atom_of_its_element": {"Ca 3d": 0.14, "Ru 4d": 0.76, "B 2p": 0.12}}, "ground_state": {"method": "r²SCAN", "program": "our DFT code", "energy_above_hull_meV_per_atom": 10, "magnetic_order": "none"}, "notes_on_the_results": {"notes": ["Within 1.5 eV of the Fermi level the density of states, per eV and atom and averaged over about 0.1 eV, is highest (0.72) at the lower end of that range. Within 1.5 eV of the Fermi level it is lowest (0.27) at +0.60 eV.", "The remaining notes are on the crystal's structure and ground state.", "The crystal lies 10 meV per atom above another structure of this formula, one from Alexandria in space group I4/mmm."]}, "run_times": {"this_property": ["Our DFT code, r²SCAN single point with density of states, 2 runs (10 atoms, 8×8×8 k-mesh, 15×15×15 k-mesh for the density of states): 44 to 45 s each on 16 vCPUs (AMD EPYC).", "Of these, the runs added for the analysis of the shells (methods run: r²SCAN) used 12 vCPU-minutes.", "Of these, the runs added for the analysis of the Fermi level (methods run: r²SCAN) used 12 vCPU-minutes.", "A calculation may also rest on runs that weren't added for it."]}}